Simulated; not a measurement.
{"formula": "CsRb2LuTe3", "space_group": "C2/m", "property": "electric field gradients and quadrupole couplings", "method": {"name": "r²SCAN+rVV10", "program": "dft", "known_error": "In our tests on 74 crystals, 83 quadrupole couplings of various elements lay typically 10% from the measured ones, and within 25% four times in five, though small ones can be far off."}, "notes": ["The gradients are for atoms at rest. Vzz is the tensor's principal value of largest size. A coupling is the size of eQVzz/h, for the isotope's tabulated quadrupole moment Q (Stone, IAEA, INDC(NDS)-0833, 2021). A site's number counts its element's sites in the structure's order.", "Spin–orbit coupling is left out, which can move the gradients at and beside Lu and Te. In our tests it moved some heavy elements' by next to nothing, and Bi's in Bi₂Se₃ by over half.", "The remaining notes are on the crystal's structure and ground state.", "The gap in r²SCAN+rVV10 is typically 20 to 30% too narrow, by our tests.", "With spin–orbit coupling a gap in r²SCAN+rVV10 is usually too narrow, so it needn't be nearer the real one than the gap without."], "caution": "Some of these results are doubtful; see the notes after them.", "values": {"sites": {"Cs": {"Vzz_1e21_V_per_m2": 1.25, "asymmetry": 0.52, "isotope": "133Cs", "quadrupole_coupling_size_MHz": 0.104, "highest_NQR_line_MHz": 0.022}, "Rb1": {"Vzz_1e21_V_per_m2": 2.07, "asymmetry": 0.7, "Vzz_axis": "along b", "isotope": "87Rb", "quadrupole_coupling_size_MHz": 6.69, "highest_NQR_line_MHz": 3.61}, "Rb2": {"Vzz_1e21_V_per_m2": 1.89, "asymmetry": 1.0, "isotope": "87Rb", "quadrupole_coupling_size_MHz": 6.09, "highest_NQR_line_MHz": 3.52}, "Lu": {"Vzz_1e21_V_per_m2": 13.6, "asymmetry": 0.05, "isotope": "175Lu", "quadrupole_coupling_size_MHz": 1145, "highest_NQR_line_MHz": 245}, "Te1": {"Vzz_1e21_V_per_m2": -1.57, "asymmetry": 0.11}, "Te2": {"Vzz_1e21_V_per_m2": -5.95, "asymmetry": 0.42}}}, "structure": {"cell": {"a": 9.901, "b": 15.495, "c": 9.012, "beta": 100.63}, "sites": [["Cs", "4g", 0, 0.1742, 0], ["Rb", "4h", 0, 0.2443, 0.5], ["Rb", "4i", 0.3899, 0, 0.1313], ["Lu", "4i", 0.1758, 0, 0.6403], ["Te", "4i", 0.1068, 0, 0.3129], ["Te", "8j", 0.1904, 0.3505, 0.2282]], "relaxed_in": "r²SCAN+rVV10", "starting_structure": "a calculated one, made by putting other elements into a structure from the Materials Project or the Crystallography Open Database and relaxing it with the learned potential PET-OMat"}, "ground_state": {"method": "r²SCAN+rVV10", "program": "dft", "energy_above_hull_meV_per_atom": 66, "magnetic_order": "none"}, "notes_on_the_results": {"notes": ["Where the asymmetry is near 1, Vzz's sign and axis say little."]}, "run_times": {"this_property": ["r²SCAN+rVV10 single point with electric field gradients (14 atoms, 60 k-points): 30 s on 16 vCPUs (Intel Xeon)."]}}